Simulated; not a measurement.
{"formula": "Rb2CuVBr6", "space_group": "P-3m1", "property": "magnetocrystalline anisotropy and orbital moments", "method": {"name": "r²SCAN with spin–orbit coupling, by second variation with a local stand-in for r²SCAN's exchange–correlation kernel in the spins' response", "program": "dft", "known_error": "On 20 ferromagnetic metals in our tests, given their measured structures and orders, it had the measured easy direction for 15 and the anisotropy constant within a factor of two for 10, but another order can reverse its sign."}, "notes": ["These values belong to the calculated collinear order, which may well not be the real one, and another order would have others.", "The finest k-mesh has 1,200 points, with 159 empty bands and a smearing of 0.1 eV.", "The remaining notes are on the crystal's structure and ground state.", "r²SCAN binds monovalent Cu in halides too weakly against divalent Cu and the metal, by 0.3 to 0.5 eV for each Cu atom in our tests against measurement. So it makes the real CuCl, CuBr and CuI unstable, and halides with less Cu too stable.", "r²SCAN+U+rVV10 can choose the wrong magnetic order, or give one to a crystal that really has none."], "caution": "The crystal's structure or ground state is in some doubt; see the notes after the results.", "structure": {"cell": {"a": 7.356, "c": 6.083}, "sites": [["Rb", "2d", "1/3", "2/3", 0.2493], ["Cu", "1a", 0, 0, 0], ["V", "1b", 0, 0, 0.5], ["Br", "6i", 0.1653, 0.8347, 0.7404]], "relaxed_in": "r²SCAN+U+rVV10 (U = 1 eV on V)", "starting_structure": "a calculated one, made by putting other elements into a structure from the Materials Project or the Crystallography Open Database and relaxing it with the learned potential PET-OMat"}, "values": {"anisotropy_constant_MJ_per_m3": null}, "ground_state": {"method": "r²SCAN+U+rVV10", "program": "dft", "energy_above_hull_meV_per_atom": 7, "magnetic_order": "ferromagnetic", "kind_of_order_is_decided_in_this_method": false}, "notes_on_the_results": {"notes": ["None of the figures below is given as a value, since it is an oxide or a halide that comes out as a metal, which is often false and then spoils the anisotropy.", "Spin–orbit coupling is added to the collinear state by second variation. In r²SCAN the spin moments within atomic spheres are Cu −0.12, V 1.92 μB. This calculation leaves out the U, so its moments and gap differ from the ground state's. The net spin moment gives μ₀M = 0.08 T.", "The spins come out lying in the plane at right angles to c. Along c they cost 0.66 meV per magnetic atom more, so K = −0.371 MJ/m³, to within about 0.046 from the k-points and their smearing.", "Orbital moments within atomic spheres, in second variation, with the spins along c and then along a, and positive where parallel to the atom's spin: Cu 0.012 and 0.045; V 0.006 and −0.035 μB.", "The remaining notes are on the crystal's structure and ground state.", "The magnetic order is undecided, since the lowest states are too close to rank with confidence.", "The V ions lie on a symmetry axis and, by a rough count from the net moment, may have their d level partly filled. Uniform strains that split it led to no clearly lower state, but no run started from a Jahn–Teller distortion that alternates from ion to ion. So r²SCAN+U+rVV10 could have missed a gap that needs such a distortion, or an order of the orbitals or charges.", "The crystal comes out as a metal with its U, which suits insulators: a U favours moments, and an order of charges or orbitals that would open a gap can be missed."]}, "run_times": {"this_property": ["r²SCAN single point with force-theorem magnetic anisotropy, 2 runs (10 atoms, 150 k-points, spin-polarised): 83 s and 3.6 min (1,200-point k-mesh for the non-self-consistent bands) on 16 vCPUs (Intel Xeon).", "pymatgen, Ewald sums of magnetic dipoles: 1 s on 4 vCPUs (AMD EPYC).", "Together these used 80 vCPU-minutes."]}}